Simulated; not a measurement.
{"material": "amorphous Zr₈₁Ti₁₉ oxide", "nominal_atomic_percent": {"O": 66.67, "Ti": 6.33, "Zr": 27.0}, "how_its_cells_were_made": "The learned potential PET-MAD-S 1.6 cooled 6 melts of about 100 atoms (starting temperature 3300 to 3800 K) at 73 to 740 K/ps, with its pressure corrected to DFT's, to 45% of their starting temperature, and then to 300 K in a few ps. VASP, in r²SCAN+rVV10 without spin, then relaxed each glass's atoms and volume at 0 K. Springs kept the hot anions from pairing. So fast a quench leaves more disorder than a real glass has, and the composition may really crystallise or unmix.", "cell": "Number 6 of 6. One cell's values scatter about the glass's.", "atoms_in_the_cell": {"O": 66, "Ti": 6, "Zr": 27}, "structure": {"method": "A learned potential's quench, last relaxed in r²SCAN+rVV10 by our DFT code.", "cubic_cell_side_angstrom": 10.586, "positions_angstrom": {"O": [[10.43, 9.34, 1.86], [3.97, 10.36, 7.41], [10.32, 10.03, 4.8], [5.79, 8.01, 3.71], [6.75, 4.77, 9.23], [3.52, 6.9, 2.89], [7.56, 1.31, 8.23], [6.97, 7.29, 7.61], [3.4, 4.23, 2.37], [4.65, 10.04, 4.75], [3.63, 5.77, 9.59], [1.83, 6.53, 6.62], [7.64, 1.09, 2.86], [2.5, 8.64, 4.52], [7.21, 3.34, 1.42], [0.62, 2.87, 5.48], [1.37, 9.52, 6.72], [5.29, 5.0, 0.82], [8.97, 3.84, 3.31], [8.35, 9.4, 9.67], [5.4, 10.35, 2.25], [9.91, 7.64, 6.76], [7.45, 6.99, 5.2], [6.6, 9.74, 7.38], [2.65, 9.65, 1.47], [4.97, 5.15, 4.5], [4.25, 2.45, 4.66], [7.44, 7.19, 10.57], [8.34, 1.22, 0.42], [10.27, 1.14, 2.55], [5.18, 2.18, 2.32], [9.28, 4.1, 0.07], [7.94, 8.77, 2.15], [9.5, 10.33, 7.38], [7.08, 5.77, 2.56], [4.32, 7.97, 0.8], [9.48, 7.5, 3.85], [2.33, 1.76, 2.25], [2.57, 4.4, 5.34], [7.45, 9.96, 4.91], [1.19, 6.37, 4.1], [2.12, 0.8, 4.99], [9.56, 6.28, 1.38], [10.31, 7.21, 9.61], [9.64, 5.05, 5.36], [8.93, 1.75, 5.65], [5.54, 10.26, 9.97], [5.56, 2.21, 9.94], [2.16, 8.23, 9.02], [2.14, 1.64, 7.41], [6.23, 1.44, 6.11], [4.61, 5.19, 7.33], [4.68, 8.16, 8.77], [2.45, 0.58, 9.95], [1.62, 5.3, 0.66], [3.03, 3.17, 10.25], [0.57, 2.27, 0.31], [0.11, 9.99, 9.96], [7.36, 4.29, 6.38], [4.62, 2.75, 7.68], [9.82, 5.17, 7.94], [1.43, 4.18, 8.48], [10.52, 1.92, 8.27], [6.7, 3.15, 4.29], [4.28, 7.58, 6.1], [0.79, 3.84, 2.69]], "Ti": [[7.45, 7.34, 3.32], [8.41, 3.44, 5.04], [1.76, 2.18, 9.02], [3.07, 10.05, 5.84], [7.83, 0.4, 6.5], [2.09, 3.35, 1.26]], "Zr": [[5.54, 4.11, 2.74], [10.22, 5.55, 3.19], [2.27, 2.71, 4.15], [0.46, 8.12, 5.09], [1.12, 0.32, 1.17], [0.84, 4.63, 6.59], [8.36, 6.07, 6.86], [3.53, 9.4, 10.05], [4.86, 4.11, 9.24], [9.04, 10.2, 3.25], [0.4, 0.99, 6.34], [6.61, 8.45, 9.24], [9.29, 8.24, 0.58], [3.48, 6.83, 7.92], [5.83, 1.05, 3.99], [3.23, 6.29, 4.77], [9.24, 2.65, 1.66], [3.54, 6.07, 1.03], [0.28, 8.71, 8.31], [5.47, 0.99, 8.18], [0.13, 5.22, 9.84], [5.32, 3.71, 5.97], [7.48, 5.18, 0.43], [6.12, 8.4, 5.83], [9.2, 0.78, 9.26], [4.06, 8.93, 2.83], [6.29, 1.2, 0.94]]}}, "density": {"method": "The volume that VASP's r²SCAN+rVV10 gave after the learned potential's quench.", "known_error": "It was 4% from the measured density (root mean square) in 45 oxide glasses and dense films.", "g_per_cm3": 5.33}, "thermal_conductivity": {"method": "Calculated by the harmonic theory of Allen and Feldman, in r²SCAN+rVV10 without spin, by our plane-wave PAW DFT code. That relaxed the cell's atoms again at its volume, to 0.003 eV/Å, and found its force constants by perturbation theory, at 500 eV and Γ. They were interpolated to 4×4×4 wavevectors, with the long-ranged forces of the Born charges. A mode's diffusivity sums its couplings to the others by the heat flux, and we gave that sum's delta function a Gaussian's standard deviation of 1.2 meV, which is four spacings of the lower half of the modes. The modes have Bose–Einstein statistics, and the structure is frozen at every temperature. Anharmonicity, the long free paths of sound waves, any electrons' heat and a film's interfaces are left out.", "known_error": "It usually reads low, and it failed its check on films. For about 55 bulk oxide glasses at room temperature, it gave a median 0.8 of the measured value, and 0.65 to 1.1 for eight in ten. About a quarter of those were measured as diffusivities, which we multiplied by our own heat capacities. For 19 oxide and nitride films the median was 0.8 too, but that range was 0.5 to 1.6, and it predicted the changes between one laboratory's films no better than assuming none. In–Zn and In–Ga–Zn oxides read 0.45 to 0.75, and no oxide of Hf or Zr could be checked. Other temperatures are nearly unchecked, and the cold values can be much lower still, as Si₃N₄'s was at 100 K.", "at_300_k_w_per_m_k": 1.1, "along_x_y_and_z_at_300_k_w_per_m_k": [1.07, 1.07, 1.15], "by_temperature_w_per_m_k": {"100 K": 0.508, "150 K": 0.739, "200 K": 0.903, "250 K": 1.02, "300 K": 1.1, "400 K": 1.2, "500 K": 1.25, "600 K": 1.28}}, "dielectric_response": {"method": "Perturbation theory in r²SCAN+rVV10 by our DFT code, on a shifted 2×2×2 mesh, with the ions' part from the harmonic modes at Γ. One soft mode can dominate that part in a cell.", "known_error": "These weren't themselves checked against measurements. In 356 oxide cells both constants were a median 2% above those of a method in VASP, whose static constant erred by about 25% against measured oxides. That one was 1.6 to 1.8 times too high for five of nine films with much La or Zr, and only 0.4 to 0.6 of the four highest measured constants, those of Nb₂O₅, SrTa₂O₆, LaLuO₃ and a bismuth borate.", "electronic_dielectric_constant": 4.96, "static_dielectric_constant": 26.9, "mean_born_charges_e": {"O": -2.61, "Ti": 4.98, "Zr": 5.28}}, "notes_on_the_results": {"remarks": ["2 of the 6 melts showed Bragg peaks at first, and ended amorphous only when cooled again, faster."]}, "run_times": ["r²SCAN+rVV10 relaxation, perturbation theory with a field and Allen–Feldman sums in our DFT code (99 atoms): 468 s on 16 vCPUs (AMD EPYC)."]}